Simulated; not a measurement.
{"formula": "Bi2O3", "space_group": "P-42_1c", "property": "piezoelectric response", "method": {"name": "r²SCAN, from the Berry phases and stresses of strained cells, the Born charges and the vibrations at Γ, at 0 K", "program": "dft", "known_error": "In our tests of r²SCAN on three crystals like wurtzite, d₃₃ was 2 to 20% from the measured one, and a soft crystal's coefficients, or those whose electrons' and atoms' parts largely cancel, can be much further off."}, "notes": ["The coefficients are the independent ones of one domain, in Voigt's notation, with x along a and y in the plane of a and b. e is for a held strain, and d for a free crystal.", "The values leave out spin–orbit coupling.", "The remaining notes are on the crystal's structure and ground state.", "A real form can lie above another if it is made at high pressure or temperature. DFT can also misrank two forms, as r²SCAN puts rutile above anatase, and hcp Co above bcc.", "With spin–orbit coupling a gap in r²SCAN is usually too narrow, so it needn't be nearer the real one than the gap without."], "structure": {"cell": {"a": 7.853, "c": 5.633}, "sites": [["Bi", "8e", 0.0272, 0.2586, 0.2427], ["O", "4d", 0, 0.5, 0.4013], ["O", "8e", 0.1789, 0.2114, 0.5474]], "relaxed_in": "r²SCAN", "starting_structure": "a measured one from the Crystallography Open Database"}, "values": {"largest_longitudinal_e_C_per_m2": 0.45, "largest_longitudinal_d_pC_per_N": 7.4, "largest_shear_d_pC_per_N": 15.2, "size_of_hydrostatic_d_pC_per_N": 0.0, "largest_longitudinal_g_mV_m_per_N": 25.1, "largest_thickness_coupling_k2_percent": 0.9, "largest_shear_thickness_coupling_k2_percent": 1.9, "largest_clamped_film_e31f_C_per_m2": 0.47, "largest_harvesting_figure_GPa": 0.6, "e_C_per_m2": {"e14": -0.47, "e36": -0.24}, "d_pC_per_N": {"d14": -15.2, "d36": -7.8}, "elastic_constants_GPa": {"C11": 73.2, "C12": 18.8, "C13": 13.8, "C33": 74.9, "C44": 30.9, "C66": 30.8}}, "ground_state": {"method": "r²SCAN", "program": "dft", "energy_above_hull_meV_per_atom": 8, "magnetic_order": "none"}, "notes_on_the_results": {"notes": ["The longitudinal e is largest in size along (x, y, z) = (0.58, 0.58, 0.58), at −0.45 C/m². Of that, +0.07 comes from the electrons with the atoms held, and −0.52 from the atoms' shifts, to which the vibration at 101 cm⁻¹ (82% Bi and 18% O, by kinetic energy) gives −0.32.", "A plate's most nearly longitudinal thickness vibration has a coupling k² of up to 0.9%, with the plate's normal along (x, y, z) = (0.55, 0.55, 0.63). Along it, the static permittivity with the cell held is 32.5, and the stiffness against stretching is 76 GPa. A shear thickness vibration's k² is up to 1.9%, with the normal along the lattice's [110].", "In a film that its substrate holds in the plane, the transverse coefficient e₃₁,f, which is the charge on its faces for a stretch in the plane, is up to 0.47 C/m² in size, with the film's normal along a. The harvesting figure e₃₁,f²/ε is up to 0.6 GPa, with the normal along a, where the film's relative permittivity is 41.2.", "In size, the largest longitudinal d is 7.4 pC/N, along (x, y, z) = (0.58, 0.58, 0.58). The largest voltage coefficient g of a plate with electrodes on its faces, which is d over the free crystal's permittivity, both along its normal, is 25.1 mV m/N, along (x, y, z) = (0.52, 0.52, 0.67). The largest shear coefficient of any cut is 15.2 pC/N in size, with the field along a, and the shear in the plane normal to the field. The crystal isn't polar, so an equal pressure on all sides gives no polarisation.", "The remaining notes are on the crystal's structure and ground state.", "The crystal lies 8 meV per atom above another structure of this formula, a measured one (COD 1526458) in space group P2_1/c.", "Without spin–orbit coupling, a wide gap in r²SCAN of an oxide of Bi is typically within about 10% of the measured edge of absorption."]}, "run_times": {"this_property": ["r²SCAN DFPT Γ-point phonons, permittivity and Born charges with their ground state (20 atoms, 48 k-points, 288-point k-mesh for the field's response in a reduced basis): 5.4 min on 16 vCPUs (AMD EPYC).", "r²SCAN single point with Berry-phase polarisation, 4 runs (20 atoms, 80 k-points): 36 to 55 s each on 4 vCPUs (AMD EPYC), summing to 2.9 min.", "r²SCAN single point with Berry-phase polarisation (20 atoms, 80 k-points): 43 s on 16 vCPUs (AMD EPYC).", "Together these used 1.8 vCPU-hours."]}}